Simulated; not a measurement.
{"formula": "VCoRuRh", "space_group": "Pmmm", "property": "altermagnetism and spin splitting", "method": {"name": "r²SCAN", "program": "dft", "known_error": "Its classing of a given order agreed with a second analysis for all 137 antiferromagnets in our tests, so it is as sure as the calculated order and structure."}, "notes": ["The remaining notes are on the crystal's structure and ground state.", "r²SCAN puts the magnetic metals Cr, Fe and Co too low in energy beside many of their compounds, so one that has been made can seem unstable, most of all where that element is among its competing phases.", "r²SCAN can give a metal moments that are too large, or that the real one lacks, and can choose the wrong order."], "values": {"is_altermagnet": false, "largest_spin_moment_within_a_sphere_μB": 1.48}, "structure": {"cell": {"a": 3.545, "b": 3.793, "c": 3.779}, "sites": [["V", "1a", 0, 0, 0], ["Co", "1g", 0, 0.5, 0.5], ["Ru", "1f", 0.5, 0.5, 0], ["Rh", "1d", 0.5, 0, 0.5]], "relaxed_in": "r²SCAN", "starting_structure": "a calculated one from the Alexandria database"}, "ground_state": {"method": "r²SCAN", "program": "dft", "energy_above_hull_meV_per_atom": 81, "magnetic_order": "antiferromagnetic"}, "notes_on_the_results": {"notes": ["In the calculated order, spins are parallel out to 3.54 Å, and opposed in half of the Co–Co pairs at 3.79 Å and in half at 5.19 Å. The real crystal's pattern can be another.", "It isn't an altermagnet, since a translation takes one spin's atoms to the other's, which makes the two spins' bands the same at every k-point. None of the orders that were searched is one."]}}